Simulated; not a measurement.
{"material": "amorphous As₂₆Ge₁₄S₆₀", "nominal_atomic_percent": {"As": 26.0, "Ge": 14.0, "S": 60.0}, "how_its_cells_were_made": "A learned potential (a NEP) cooled 6 melts of about 100 atoms (starting temperature 1200 K) at 0.7 K/ps, under 0.3 GPa, and another, PET-MAD, annealed them. VASP, in r²SCAN+rVV10 without spin, then relaxed each glass's atoms and volume at 0 K. The melts were cooled under a load, which was chosen to bring six trial glasses near their measured densities. So fast a quench leaves more disorder than a real glass has, and the composition may really crystallise or unmix.", "cell": "Number 1 of 6. One cell's values scatter about the glass's.", "atoms_in_the_cell": {"As": 26, "Ge": 14, "S": 60}, "structure": {"method": "A learned potential's quench, last relaxed in r²SCAN+rVV10 by our DFT code.", "cubic_cell_side_angstrom": 13.894, "positions_angstrom": {"As": [[13.26, 0.38, 7.22], [6.6, 7.97, 1.45], [10.59, 6.83, 0.28], [2.07, 5.99, 3.7], [6.83, 7.82, 9.99], [8.02, 1.25, 3.74], [4.26, 8.53, 0.77], [9.56, 7.09, 7.25], [6.4, 8.12, 7.58], [0.03, 4.94, 2.56], [3.52, 8.86, 3.16], [10.57, 5.7, 9.06], [6.46, 5.48, 1.6], [9.26, 3.33, 1.05], [6.12, 12.13, 4.59], [1.11, 2.22, 0.82], [9.33, 12.83, 6.36], [10.69, 13.71, 3.14], [10.1, 8.94, 3.38], [2.16, 9.92, 11.05], [6.9, 9.96, 12.71], [5.42, 3.32, 3.68], [0.37, 4.18, 8.74], [9.86, 10.37, 6.15], [2.58, 13.11, 8.05], [2.12, 9.43, 7.58]], "Ge": [[2.31, 6.83, 12.36], [4.04, 2.16, 12.73], [0.95, 7.32, 7.06], [11.22, 11.96, 9.14], [10.96, 1.2, 10.12], [9.32, 3.3, 11.33], [3.11, 4.68, 10.6], [11.95, 9.96, 0.87], [2.69, 11.61, 4.84], [2.97, 13.06, 11.72], [3.76, 0.97, 5.38], [12.48, 5.28, 5.8], [10.59, 9.54, 11.61], [13.34, 13.11, 1.89]], "S": [[8.22, 9.03, 8.56], [4.2, 0.72, 7.53], [11.52, 2.92, 11.46], [11.48, 10.31, 4.58], [8.05, 3.87, 13.05], [12.96, 7.45, 5.86], [7.08, 12.6, 6.56], [11.96, 4.93, 3.68], [5.49, 5.61, 3.65], [8.31, 9.61, 4.65], [3.37, 2.69, 0.9], [3.05, 11.04, 2.71], [13.67, 10.9, 1.91], [0.11, 3.82, 6.47], [9.17, 12.63, 8.63], [8.76, 1.35, 10.4], [11.48, 4.88, 0.14], [5.75, 9.62, 10.77], [11.47, 13.86, 0.96], [4.93, 3.8, 11.53], [7.49, 6.23, 6.92], [10.7, 7.36, 11.82], [10.21, 1.93, 3.78], [7.19, 2.92, 5.05], [10.47, 4.82, 6.8], [0.85, 0.47, 8.95], [4.58, 12.92, 13.28], [1.43, 8.03, 3.02], [11.32, 9.77, 9.51], [5.1, 0.16, 3.8], [7.41, 7.82, 13.23], [12.43, 12.12, 7.29], [0.7, 2.8, 2.97], [0.24, 6.42, 8.99], [1.39, 4.8, 12.02], [2.27, 1.28, 11.69], [12.2, 10.63, 12.69], [12.48, 7.83, 1.15], [4.55, 11.2, 5.98], [1.41, 13.87, 1.21], [0.8, 10.26, 9.24], [12.79, 13.7, 3.97], [3.65, 3.18, 5.12], [8.84, 10.88, 11.98], [3.41, 6.49, 0.39], [0.88, 8.5, 12.34], [11.57, 1.65, 8.01], [3.9, 12.46, 9.81], [1.38, 11.65, 12.3], [8.67, 4.83, 9.78], [7.48, 1.83, 1.64], [1.1, 10.35, 5.78], [1.87, 13.7, 4.98], [5.69, 0.65, 12.64], [9.85, 10.31, 1.55], [3.64, 6.87, 10.54], [2.64, 3.81, 8.64], [2.56, 6.26, 5.93], [8.6, 5.17, 2.26], [11.88, 13.21, 10.86]]}}, "density": {"method": "The volume that VASP's r²SCAN+rVV10 gave after the learned potential's quench.", "known_error": "It was about 4% under the measured density in 32 chalcogenide glasses and films.", "g_per_cm3": 3.03}, "thermal_conductivity": {"method": "Calculated by the harmonic theory of Allen and Feldman, in r²SCAN+rVV10 without spin, by our plane-wave PAW DFT code. That relaxed the cell's atoms again at its volume, to 0.003 eV/Å, and found its force constants by perturbation theory, at 300 eV and Γ. They were interpolated to 4×4×4 wavevectors, with the long-ranged forces of the Born charges. A mode's diffusivity sums its couplings to the others by the heat flux, and we gave that sum's delta function a Gaussian's standard deviation of 0.58 meV, which is four spacings of the lower half of the modes. The modes have Bose–Einstein statistics, and the structure is frozen at every temperature. Anharmonicity, the long free paths of sound waves, any electrons' heat and a film's interfaces are left out.", "known_error": "It usually reads low, and it failed its check on changes. For about 35 chalcogenide glasses and films at room temperature, it gave a median of about 0.75 of the measured value, and 0.6 to 1.15 for eight in ten. Most bulk selenides read about 0.7, as did Ge₂Sb₂Te₅, the best-measured film, while one laboratory's films and two Te-rich glasses mostly read high. It followed the changes among bulk Ge–Ga–Se glasses, but among like tellurides it did worse than assuming none. Other temperatures are unchecked, and many such glasses soften or crystallise below 600 K.", "at_300_k_w_per_m_k": 0.216, "along_x_y_and_z_at_300_k_w_per_m_k": [0.176, 0.258, 0.213], "by_temperature_w_per_m_k": {"100 K": 0.174, "150 K": 0.194, "200 K": 0.205, "250 K": 0.212, "300 K": 0.216, "400 K": 0.22, "500 K": 0.222, "600 K": 0.223}}, "dielectric_response": {"method": "Perturbation theory in r²SCAN+rVV10 by our DFT code, on one shifted k-point, with the ions' part from the harmonic modes at Γ. One soft mode can dominate that part in a cell.", "known_error": "These weren't checked against measurements, and defect levels in a quenched cell's gap can inflate them. In 99 chalcogenide cells the electronic constant was a median 6% above that of a method in VASP, and the static one 9%.", "electronic_dielectric_constant": 5.63, "static_dielectric_constant": 8.8, "mean_born_charges_e": {"As": 1.64, "Ge": 2.66, "S": -1.33}}, "run_times": ["r²SCAN+rVV10 relaxation, perturbation theory with a field and Allen–Feldman sums in our DFT code (100 atoms): 648 s on 16 vCPUs (AMD EPYC)."]}